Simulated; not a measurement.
{"formula": "La2Ti2O7", "space_group": "P2_1", "property": "band gap under pressure", "method": {"name": "r²SCAN, from cells of slightly less and more volume with the shape and atoms relaxed, at 0 K", "program": "dft", "known_error": "In our tests of r²SCAN on nine mostly stiff crystals without moments, the gap's dE/d ln V was on average 1.0 eV from the measured one and its dE/dP 7 meV per GPa, though a soft crystal's error per GPa can be many times that."}, "notes": ["The remaining notes are on the crystal's structure and ground state.", "In a wide-gap oxide of Ti, V, Nb, Ta, Mo or W, the gap in r²SCAN is typically 0 to 15% below the measured edge of absorption, by our tests."], "caution": "Some of these results are doubtful; see the notes after them.", "values": {"gap_slope_with_pressure_meV_per_GPa": null, "gap_slope_with_log_volume_eV": null, "least_direct_gap_slope_with_log_volume_eV": null, "hydrostatic_bulk_modulus_GPa": 137}, "structure": {"cell": {"a": 7.784, "b": 5.563, "c": 13.08, "beta": 98.58}, "sites": [["La", "2a", 0.1475, 0, 0.0819], ["La", "2a", 0.2267, 0.5901, 0.4026], ["La", "2a", 0.2792, 0.0959, 0.6148], ["La", "2a", 0.3504, 0.5433, 0.8892], ["Ti", "2a", 0.0319, 0.5842, 0.6193], ["Ti", "2a", 0.0774, 0.0534, 0.8225], ["Ti", "2a", 0.417, 0.5491, 0.1741], ["Ti", "2a", 0.4725, 0.0855, 0.379], ["O", "2a", 0.0333, 0.3305, 0.5177], ["O", "2a", 0.0297, 0.8954, 0.686], ["O", "2a", 0.0864, 0.7928, 0.9076], ["O", "2a", 0.1033, 0.3856, 0.7265], ["O", "2a", 0.1217, 0.2734, 0.9303], ["O", "2a", 0.1741, 0.6318, 0.1952], ["O", "2a", 0.2233, 0.0504, 0.3925], ["O", "2a", 0.2733, 0.6607, 0.5932], ["O", "2a", 0.3273, 0.0209, 0.8083], ["O", "2a", 0.3835, 0.278, 0.1028], ["O", "2a", 0.4033, 0.7633, 0.0611], ["O", "2a", 0.4381, 0.3998, 0.3154], ["O", "2a", 0.4761, 0.3298, 0.5197], ["O", "2a", 0.4897, 0.8915, 0.2705]], "relaxed_in": "r²SCAN", "starting_structure": "a measured one from the Crystallography Open Database"}, "ground_state": {"method": "r²SCAN", "program": "dft", "energy_above_hull_meV_per_atom": 0, "band_gap_eV": 3.31, "magnetic_order": "none"}, "notes_on_the_results": {"notes": ["With 2% less and more volume (steps of 0.02 in ln V), and the shape and atoms relaxed, the pressure changes by +2.91 and −2.55 GPa, which is a bulk modulus of 137 GPa. Each 1% of volume changes a by 0.07%, b by 0.38% and c by 0.55%, and the angles too.", "The r²SCAN gap changes by −24 meV when squeezed and by +33 meV when stretched. Those make no single slope. The squeezed side alone gives a dE/d ln V of 1.20 eV and the stretched side 1.63, and neither counts as a result.", "The least direct gap changes by −22 meV when squeezed and by +31 meV when stretched. Those make no single slope. The squeezed side alone gives a dE/d ln V of 1.11 eV and the stretched side 1.57, and neither counts as a result."]}, "run_times": {"this_property": ["r²SCAN relaxation in a fixed cell, 9 runs (44 atoms, 80 k-points): from 3.4 min (8 steps) to 14 min (11 steps) on 16 vCPUs, summing to 72 min.", "r²SCAN single point with band energies, 3 runs (44 atoms, 18 k-points, bands at 34 k-points): 39 s to 1.9 min each on 16 vCPUs (AMD EPYC), summing to 3.5 min.", "Together these used 20 vCPU-hours."]}}